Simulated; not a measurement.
{"formula": "Ca2LaNbO6", "space_group": "Pc", "property": "point defect", "of": {"defect": "Ti on Nb's site"}, "method": {"name": "r²SCAN supercell at one k-point, searched from several starting structures in PBEsol, relaxed in VASP, given its energies by single points in our DFT code, corrected for its size, and set against HSE06's band edges", "program": "VASP 6.6.1 for the supercells' structures, with our DFT code for their energies, our DFT code for the band edges and the permittivity, and pydefect 0.10.1 for the correction", "known_error": "Twenty-four acceptors' levels were 0.26 eV from measured ones on average, and mostly too deep, and localised holes were up to 0.8 eV too deep; formation energies were 0.5 eV off for Schottky and Frenkel pairs, nearly all in halides, and a like calculation of neutral oxygen vacancies was 0.8 eV off. All those tests but the oxygen vacancies' had VASP's energies for the supercells, and not our DFT code's. The cells weren't relaxed again in our DFT code, which would usually change the energies only slightly. A capture's relaxation and emission peak are more sensitive to that."}, "notes": ["Charges from +1 to −1 were calculated, in a supercell of 80 atoms whose images lie 11.3 Å apart. There, at one mean-value k-point, away from Γ, VASP relaxed nine defect structures with PBEsol, and then, with r²SCAN, the best at each charge that the defect held. A relaxation stops, often at its first step in the second functional, once it is predicted to gain under 4 meV more in the first or 8 meV in the second, and that gain is counted. One that runs out of steps may have up to 50 meV left. The size correction (after Kumagai and Oba) uses a static permittivity of 25 to 46 by axis.", "Where Ti has a partly filled d or f shell, its levels are less sure, since r²SCAN misplaces such a shell.", "The remaining notes are on the crystal's structure and ground state.", "In a wide-gap oxide of Ti, V, Nb, Ta, Mo or W, the gap in r²SCAN is typically 0 to 15% below the measured edge of absorption, by our tests."], "caution": "Some of these results are doubtful; see the notes after them.", "structure": {"cell": {"a": 5.658, "b": 5.903, "c": 9.924, "beta": 124.66}, "sites": [["Ca", "2a", 0, 0.1942, 0], ["Ca", "2a", 0.2284, 0.2478, 0.7461], ["La", "2a", 0.461, 0.3036, 0.4913], ["Nb", "2a", 0.7265, 0.2474, 0.2437], ["O", "2a", 0.0674, 0.0676, 0.2998], ["O", "2a", 0.3893, 0.4273, 0.1934], ["O", "2a", 0.4823, 0.0314, 0.6762], ["O", "2a", 0.617, 0.2978, 0.0165], ["O", "2a", 0.8454, 0.1949, 0.4751], ["O", "2a", 0.9694, 0.4706, 0.8139]], "relaxed_in": "r²SCAN", "starting_structure": "a guess, made by putting other elements into another crystal's structure, and relaxing or resizing it with learned potentials"}, "values": {"host_band_gap_eV": 5.1, "stable_charges": [1, 0, -1], "transition_levels": [{"charges": "+1/0", "above_valence_band_eV": null, "below_conduction_band_eV": null}, {"charges": "0/-1", "above_valence_band_eV": 1.19, "below_conduction_band_eV": 3.92, "kind": "hole localised at the defect"}], "formation_energy_with_fermi_level_at_valence_band_top_eV": {"+1": null, "0": 1.48, "-1": 2.66}, "formation_energy_with_fermi_level_in_mid_gap_eV": 0.11, "growth_for_these_energies": {"favours_the_defect": "most", "chemical_potentials_from_elements_at_0_K_eV": {"Ti": -8.63, "Nb": -8.75}, "in_equilibrium_with": ["O₂ gas at 1000 K and 1 bar", "solid CaO from the Materials Project", "solid Ca₂TiO₄ (structure by analogy)", "solid La₂TiO₅ from the Materials Project"]}, "unpaired_electrons": {"+1": null, "0": 1, "-1": 0}, "capture_of_a_carrier": {"charge_before": 0, "captures": "electron", "zero_phonon_line_eV": 3.92, "relaxation_energy_eV": 1.25, "mean_phonon_energy_meV": 53, "huang_rhys_factor": 23.4, "classical_barrier_to_nonradiative_capture_eV": 1.43, "emission_peak_if_radiative_eV": 2.67, "emission_width_at_300_K_eV": 0.69}}, "ground_state": {"method": "r²SCAN", "program": "our DFT code", "energy_above_hull_meV_per_atom": 0, "magnetic_order": "none"}, "notes_on_the_results": {"notes": ["Aligned by the mean electrostatic potential, HSE06's valence-band top lies 0.72 eV below r²SCAN's, and its conduction-band bottom 0.42 eV above r²SCAN's, whose gap is 3.96 eV with the supercell's settings. Unless it is said below, a deep level stays put while those edges move, so its depth changes by that edge's shift.", "The formation energies and levels are from single points in our DFT code with r²SCAN, at the same k-point, on the structures that VASP relaxed: the perfect cell's and the defect's at charges of +1, 0 and −1, and also as the trapped hole distorts it. The elements' energies are our DFT code's too, as the chemical potentials are. The structures, the spins, the orbitals that decide which states count and the relaxation that follows a capture are VASP's. So are r²SCAN's own gap and band edges above, and the energy by which the perfect crystal traps a carrier, which therefore compares only roughly with the energies here.", "The level (+1/0) isn't settled, since if the localised hole comes out too deep, it comes out too near the valence band. At the level (0/−1) the hole is localised on a pair of O that were 2.86 Å apart. Its energy is taken from the orbital that it empties, in the distorted cell with that orbital filled, since r²SCAN would spread it out, and moves with the valence-band top from r²SCAN to HSE06.", "At a charge of −1, it has 6 O at 1.96 to 2.03 Å, where Nb had 6 O at 1.98 to 2.02 Å. At a charge of +1, it has 6 O at 1.83 to 2.09 Å, where Nb had 6 O at 1.98 to 2.02 Å, and lies 0.3 Å off the site, and 2 O atoms have moved 0.7 to 0.8 Å off their sites, and two O have formed a bond of 1.52 Å. At a charge of 0 the defect has the localised hole. It is shared by two O, which close from 2.86 to 2.49 Å and hold 53% and 32% of its orbital.", "At a charge of 0 the defect can capture an electron from the conduction-band bottom, which frees 3.92 eV. The atoms then move, by 3.0 amu^½ Å in mass-weighted distance, and give 1.25 eV to phonons, so the emission peaks at 2.67 eV. Of that relaxation, 0.37 eV is the correction for the cell's size, mostly for the ions' polarisation beyond it. The motion and its forces are only those within the cell. By the forces that set off that motion, the phonons' mean energy is 53 meV, and so the Huang–Rhys factor is 23. That makes the band 0.61 eV wide at half its height in the cold, and 0.69 eV at 300 K. The two states' parabolas cross 1.4 eV up, which is the classical barrier to capture without light. Any error in HSE06's gap passes into these energies. Stiff modes rule the phonons' mean energy, so the Huang–Rhys factor is a lower bound. This isn't the light of a transition within Ti's own d or f shells, which wasn't calculated. The electron is taken from its band's edge, though by this method it first traps itself in this crystal, by 0.62 eV, which would lower the zero-phonon line by as much. In our tests in GaN, this method's emission peaks were 0.15 to 0.9 eV too low.", "By this method a hole also traps itself in the perfect crystal, by 0.72 eV, so no more than the rest of its depth binds it to the defect.", "O₂ is taken as no richer than at 1000 K and 1 bar, and all else is at 0 K. With the Fermi level less than 2.44 eV below the conduction-band bottom its energy is below zero, so it would form until it had pushed the Fermi level back.", "The charge 0 is stable by only 0.15 eV, which is within this method's error, so it may not be stable at all. This Ti has no valence electron left to give once the defect's charge is −1, so at +1 the further holes are on the host's atoms. Only the nearest neighbours are listed, so longer bonds may be left out. In such a compound of Nb, HSE06's gap may be too wide as well as too narrow, and the levels' depths err with it. The edges' error also passes into the formation energies of charged states, and of those with a shallow or localised carrier.", "With two or more holes, this defect may have a lower structure than the search found, since two O atoms can then bond, and not every pair was tried. So the values that this is likeliest to change aren't given, and the others are for the structures that were found."]}, "run_times": {"this_property": ["Our DFT code, r²SCAN single point (20 atoms, 36 k-points): 14 s on 4 vCPUs (AMD EPYC).", "Our DFT code, HSE06 single point with band energies (20 atoms, 24 k-points, bands at 3 k-points): 99 s on 16 vCPUs (AMD EPYC).", "Our DFT code, r²SCAN single point with band energies (20 atoms, 80 k-points, bands at 4 k-points): 27 s on 4 vCPUs (AMD EPYC).", "Our DFT code, r²SCAN DFPT Γ-point phonons, permittivity and Born charges with their ground state (20 atoms, 36 k-points, further k-points of its own for the field's response): 48 s on 16 vCPUs (AMD EPYC).", "pydefect, finite-size charge corrections, 17 runs: 3 to 6 s each on 4 vCPUs (AMD EPYC), summing to 62 s.", "Our DFT code, r²SCAN single point, 5 runs (80 atoms, 1 k-point): from 31 s (charged cell) to 3.1 min (spin-polarised) on 4 vCPUs (Intel Xeon), summing to 8.3 min.", "Our DFT code, r²SCAN single point with band energies (20 atoms, 80 k-points, bands at 14 k-points): 92 s on 4 vCPUs (Intel Xeon).", "Its runs, timed or not, include those on the perfect crystal, and any on an element, but not those behind its hull of competing phases."]}}